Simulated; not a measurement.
{"step": "CH3CH2I* → CH3CHI* + H*", "covered_by": "(MeCp)*, 3 in the cell, or 1.9 a nm²", "abbreviations": {"MeCp": "methylcyclopentadienyl, C6H7"}, "face": "Ru(0001)", "about": "Part of a network of reactions for the thermal atomic layer deposition of Ru on itself. The slab was cut from the crystal at rev-vdW-DF2's lattice (a = 2.711, c = 4.276 Å), and is 6.4 Å thick, with its lowest 50% of atoms held. In rev-vdW-DF2's tests of this slab with Cl, CO and an adatom, a finer k-mesh than the energies' moved an energy of adsorption by up to 0.01 eV (0.5%), a wider cell (where the site was the same) by 0.01 eV (0.6%), and more held layers by 0.07 eV (3.3%), where the percentages are of those energies' mean size.", "method": "Plane-wave PAW DFT in our DFT code. rev-vdW-DF2 made the structures and vibrations, from starts that learned potentials proposed, and r²SCAN+rVV10, optB88-vdW and RPBE are single points on those structures. optB88-vdW is close kin to rev-vdW-DF2, so their agreement shows little. RPBE has no dispersion, so it binds large fragments too weakly, to the slab and to each other. A star marks what is adsorbed. Energies are electronic, with no zero-point energy unless they say so. PET-MAD ran with D3 dispersion. The slab is Ru100, with its lowest 50 atoms held, in a cell of 1.59 nm² by 25 Å, with a dipole correction. Its k-mesh is 2×2 shifted for structures and 3×3 shifted for energies, which are extrapolated from a Gaussian smearing of 0.2 eV. Each energy had a search for lower electronic states. rev-vdW-DF2's also tested for a magnet, and the other methods have spin only where it found one. In a bond or a structure the slab's atoms are marked (s) and the layer's (l), and z is from the slab's highest atom under the layer alone. Atoms count as bonded within 1.22 times the sum of their covalent radii plus 0.1 Å, and hollows of different stacking aren't told apart. Wavenumbers are with the slab held still, so by the reduced mass the stretch of a bond to one of its atoms is too low, by up to about half where that atom is much the lighter. The layer is held still too, so the stretch of a heavy atom's bond to one of its light atoms can be several times too low. The layer's copies are spectators, and whatever the equation names is added to them. Every structure has that same count, which stay whole on the slab but are arranged anew, and its energy is taken against the layer alone, as its own search arranged it, which needn't be the lowest way. What is added can squeeze the spectators into the rest of a small cell, which can cost more than on a wide face at this coverage. Only a metal atom that is added, bare or in a complex, may bond to spectators, and not if one of its ligands is their like. Any other bond to one counts as another species, and so as another step. Whether such a layer would form, or last at a process's temperature, isn't tested here. Each reactant and product is at its lowest found, in a cell of its own with the whole layer.", "the_layer_alone_in_rev-vdW-DF2": {"copies_by_their_bonds": {"C to 1 Ru (×5)": 2, "C to 1 Ru (×4); C to 2 Ru": 1}}, "search": "The learned potential PET-MAD began 36 scans and 80 guesses with the bonds half made, tried tops in 64 further arrangements of the spectators, and refined the lowest.", "known_errors": ["Against 15 barriers of small molecules on Ru, Rh, Ir and NiAl, derived from measurements (three are those of functionals that match molecular beams, one of them RPBE), the mean absolute error was 0.41 eV (46% of the mean size) in rev-vdW-DF2, 0.50 (55%) in r²SCAN+rVV10, 0.35 (39%) in optB88-vdW and 0.16 (18%) in RPBE. On average rev-vdW-DF2 put the 7 from the gas 0.56 eV (77%) too low, the 5 splittings on the surface 0.29 eV (31%) too low and the 3 recombinations 0.28 eV (22%) too high. In rev-vdW-DF2, 29 differences between them of over 0.2 eV (0.87 on average) were 58% off, and 86% had the right sign. So rev-vdW-DF2 missed our pass mark (0.2 eV and 25%, with differences under 50% off and 85% right in sign). RPBE met it. Trends between faces are barely tested. No measured case had a halogen, a precursor or a large ligand, or was on Mo or a silicide.", "That check is of clean faces. Among spectators only two values were checked, water's binding among O on Ru and CO's barrier to burning among O on Rh (with 0.44 of a layer, against the measured 0.5), and the mean absolute error was 0.18 eV (20% of the mean size) in rev-vdW-DF2, 0.33 (37%) in r²SCAN+rVV10, 0.18 (21%) in optB88-vdW and 0.27 (30%) in RPBE. These are too few for a pass.", "A lower arrangement may exist. A fragment that is no step's reactant has seldom had such a start.", "Of 161 random states and tops on covered faces, a search twice as long from another seed found one lower by over 0.1 eV for 29 (18%), by 1.12 eV at most, and only a higher one for 25. It found one for 1 of the 2 that had none.", "In 14 random cases with no spin in the narrower cells, VASP's r²SCAN+rVV10 gave the saddles' heights over their two ends within 0.008 eV of this program's on average (1.0% of their mean size), and 0.04 eV at worst."], "outcome": "Its barrier is unknown, which doesn't show that the step is slow. The search with the potential found no path from these reactants to these products. That may mean that the layer leaves it no room or reacts with it, or only that the search failed.", "reaction_energy_eV": {"covered": {"rev-vdW-DF2": 1.34, "r²SCAN+rVV10": 1.36, "optB88-vdW": 1.42, "RPBE": 1.62, "range": "0.28 eV, 20% of their mean size (0.08 eV without RPBE)", "signs": "agree"}, "clean": {"rev-vdW-DF2": 1.46, "r²SCAN+rVV10": 1.46, "optB88-vdW": 1.64, "RPBE": 1.84}}, "doubts": ["Some of these results are doubtful; see the notes after them."], "notes_on_the_results": {"doubts": ["In rev-vdW-DF2 2 of 4 starts of CH3CHI* didn't stay as they were. The lowest of those became CH3CH* + I*, 3.29 eV below the given state, which may be short-lived.", "In rev-vdW-DF2 1 of 3 starts of CH3CHI* on the clean face didn't stay as they were. The lowest of those became CH3CH* + I*, 3.35 eV below the given state, which may be short-lived."]}, "run_times": ["a search for a fragment's layers with the learned potential PET-MAD (217 atoms): 6,153 s on 16 vCPUs (AMD EPYC).", "anneals by molecular dynamics, and relaxations with a learned potential, and not DFT (139 atoms): 61 s on one shared H100.", "relaxations with a learned potential, and not DFT (139 atoms): 2 s on one shared H100.", "rev-vdW-DF2 relaxation of a slab in our DFT code, 4 runs (139 atoms): 289 to 749 s each on 16 vCPUs (AMD EPYC).", "rev-vdW-DF2 single point on a slab in our DFT code, with a search for lower electronic states (139 atoms): 1,243 s on 16 vCPUs (AMD EPYC).", "a search for a fragment's poses with the learned potential PET-MAD (108 atoms): 499 s on 16 vCPUs (AMD EPYC).", "a search for a step's saddles with the learned potential PET-MAD, 2 runs (108 to 147 atoms): 3,482 to 3,961 s each on 16 vCPUs (AMD EPYC, Intel Xeon).", "a search for a fragment's poses among spectators with the learned potential PET-MAD (147 atoms): 538 s on 16 vCPUs (AMD EPYC)."]}